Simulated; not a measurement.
{"formula": "Bi2S6O21", "space_group": "P-1", "property": "point defect", "of": {"defect": "Zr on Bi's site", "site": ["Bi", "2i", 0.3416, 0.4136, 0.7239]}, "method": {"name": "r²SCAN+rVV10 supercell at one k-point, searched from several starting structures in PBEsol, corrected for its size, and set against HSE06's band edges", "program": "VASP 6.6.1, with our DFT code for the band edges and the permittivity, and pydefect 0.10.1 for the correction"}, "notes": ["Charges from +1 to −3 were calculated, in a supercell of 116 atoms whose images lie 11.7 Å apart. There, at one mean-value k-point, away from Γ, VASP relaxed 21 defect structures with PBEsol, and then, with r²SCAN+rVV10, the best at each charge that the defect held. A relaxation stops, often at its first step in the second functional, once it is predicted to gain under 4 meV more in the first or 8 meV in the second, and that gain is counted. One that runs out of steps may have up to 50 meV left. The size correction (after Kumagai and Oba) uses a static permittivity of 10.0 to 16.1 by axis. Of two sites it is on the one that is lowest at a charge of +1, by 0.49 eV in PBEsol. Its other charges were started only there, and on another site its levels may differ.", "Only the nearest neighbours are listed, so longer bonds may be left out.", "The remaining notes are on the crystal's structure and ground state.", "A crystal with this formula and space group has been made, but this one began from another, predicted structure, and needn't have the same arrangement of atoms.", "Without spin–orbit coupling, a wide gap in r²SCAN+rVV10 of an oxide of Bi is typically within about 10% of the measured edge of absorption.", "With spin–orbit coupling a gap in r²SCAN+rVV10 is usually too narrow, so it needn't be nearer the real one than the gap without."], "caution": "Some of these results are doubtful; see the notes after them.", "structure": {"cell": {"a": 6.54, "b": 10.185, "c": 11.474, "alpha": 91.13, "beta": 97.35, "gamma": 94.39}, "sites": [["Bi", "2i", 0.0906, 0.0944, 0.2668], ["Bi", "2i", 0.3416, 0.4136, 0.7239], ["S", "2i", 0.0838, 0.8098, 0.4493], ["S", "2i", 0.1296, 0.446, 0.2349], ["S", "2i", 0.1658, 0.1698, 0.9296], ["S", "2i", 0.2218, 0.6736, 0.9089], ["S", "2i", 0.4247, 0.0672, 0.7746], ["S", "2i", 0.4673, 0.702, 0.5419], ["O", "2i", 0.0169, 0.5118, 0.6894], ["O", "2i", -0.0118, 0.0975, 0.8615], ["O", "2i", 0.0052, 0.4216, 0.1068], ["O", "2i", 0.029, 0.7978, 0.5672], ["O", "2i", 0.0706, 0.2474, 0.6423], ["O", "2i", 0.166, 0.9414, 0.4234], ["O", "2i", 0.1878, 0.7776, 0.8245], ["O", "2i", 0.1698, 0.165, 0.0545], ["O", "2i", 0.2127, 0.3225, 0.2698], ["O", "2i", 0.2107, 0.302, 0.8885], ["O", "2i", 0.2477, 0.7121, 0.0296], ["O", "2i", 0.2681, 0.7153, 0.4406], ["O", "2i", 0.2396, 0.0076, 0.7032], ["O", "2i", 0.2905, 0.5474, 0.2191], ["O", "2i", 0.3686, 0.5831, 0.8756], ["O", "2i", 0.381, 0.6272, 0.6325], ["O", "2i", 0.4115, 0.0191, 0.2044], ["O", "2i", 0.364, 0.0869, 0.9072], ["O", "2i", 0.4058, 0.3741, 0.5253], ["O", "2i", 0.4472, 0.1668, 0.4233], ["O", "2i", 0.5107, 0.803, 0.2637]], "relaxed_in": "r²SCAN+rVV10", "starting_structure": "a calculated one from the Alexandria database"}, "values": {"stable_charges": null, "transition_levels": null, "formation_energy_with_fermi_level_at_valence_band_top_eV": null, "formation_energy_with_fermi_level_in_mid_gap_eV": null}, "ground_state": {"method": "r²SCAN+rVV10", "program": "our DFT code", "energy_above_hull_meV_per_atom": 0, "magnetic_order": "none"}, "notes_on_the_results": {"notes": ["The band edges are HSE06's, by our DFT code, 6.0 eV apart. Aligned by the mean electrostatic potential, HSE06's valence-band top lies 0.75 eV below r²SCAN+rVV10's, and its conduction-band bottom 0.34 eV above r²SCAN+rVV10's, whose gap is 4.92 eV with the supercell's settings. These values leave out spin–orbit coupling, which narrows the ground state's gap by 1.12 eV. Unless it is said below, a deep level stays put while those edges move, so its depth changes by that edge's shift.", "The defect's levels aren't settled, since at a charge of −3 the whole cell rearranged. Started from the same rearrangement, the perfect supercell gains nothing that matters in PBEsol, so the rearrangement is the defect's own, and reaches too far for this cell.", "The study goes on without counting those runs of the defect, so none of the numbers below is settled. As the Fermi level rises through the gap, the defect's charge goes from +1 to −1, then −3. (+1/−1) lies 3.60 eV above the valence-band top and 2.42 eV below the conduction-band bottom. It takes more than one electron at once (negative U), and there the charge 0 lies 0.89 eV higher. (−1/−3) lies 3.89 eV above the valence-band top and 2.13 eV below the conduction-band bottom. It takes more than one electron at once (negative U), and there the charge −2 lies 0.61 eV higher. A missing state could only deepen the donor level.", "At a charge of +1, it has 8 O at 2.16 to 2.27 Å, where Bi had 8 O at 2.40 to 2.47 Å. At a charge of −1, it has 9 O at 2.17 to 2.38 Å, where Bi had 8 O at 2.40 to 2.47 Å, and lies 0.3 Å off the site, and 2 O atoms have moved 1.1 to 1.4 Å off their sites. At a charge of −3, it has 8 O at 1.99 to 2.38 Å, where Bi had 8 O at 2.40 to 2.47 Å, and lies 0.3 Å off the site, and 2 O atoms have moved 1.0 to 1.3 Å off their sites.", "Formation energy, not settled: 0.80 eV with the Fermi level in mid-gap (−2.21 eV at the valence-band top and −5.31 eV at the conduction-band bottom), under the conditions of growth that favour the defect most, with chemical potentials, counted from the elements at 0 K, of −10.87 eV for Zr and −4.30 eV for Bi, in equilibrium with solid SO₃ from the Materials Project, solid SO₂ from the Materials Project and solid Zr(SO₄)₂ from the Materials Project. Where the energy is below zero, the defect would form until it had moved the Fermi level.", "At a charge of −3 at least one starting structure didn't settle, or rearranged the whole cell, and is left out. Where Zr has a partly filled d or f shell, its levels are less sure, since r²SCAN misplaces such a shell.", "These further numbers aren't settled. Another state at a charge of −3 isn't counted, since the whole cell rearranged. If it is counted, then by r²SCAN+rVV10's own states, at +1, 0, −1, −2 and −3, (−1/−3) lies 2.29 eV below the conduction-band bottom.", "The remaining notes are on the crystal's structure and ground state.", "The crystal's relaxation moved far from the starting structure.", "The crystal's strongest bonds, judged by their lengths, formed layers before its relaxation, and now form a three-dimensional network.", "The ground state's band edges weren't searched for again with spin–orbit coupling, so its gap with that may be too wide."], "on_the_method": {"known_error": "Twenty donors' levels were 0.15 eV from measured ones on average, but the seven deeper than 0.1 eV were 0.4 off and the worst 1.4; formation energies were 0.5 eV off for Schottky and Frenkel pairs, nearly all in halides, and a like calculation of neutral oxygen vacancies was 0.8 eV off."}}, "run_times": {"this_property": ["Our DFT code, r²SCAN single point, 2 runs (58 atoms): 14 s (16 k-points) and 39 s (60 k-points) on 16 vCPUs (AMD EPYC).", "Our DFT code, r²SCAN single point with band energies, 2 runs (58 atoms, 16 k-points): 20 s (bands at 14 k-points) and 51 s (bands at 63 k-points) on 16 vCPUs (AMD EPYC).", "Our DFT code, HSE06 single point with band energies (58 atoms, 8 k-points, bands at 1 k-point): 5.6 min on 32 vCPUs (AMD EPYC).", "Our DFT code, r²SCAN single point with band energies (58 atoms, 32 k-points, bands at 4 k-points): 27 s on 16 vCPUs (AMD EPYC).", "Our DFT code, r²SCAN DFPT Γ-point phonons, permittivity and Born charges with their ground state (58 atoms, 16 k-points, further k-points of its own for the field's response): 5.2 min on 16 vCPUs (AMD EPYC).", "pydefect, finite-size charge corrections, 22 runs: 2 to 8 s each on 4 vCPUs, summing to 1.7 min.", "Its runs, timed or not, include those on the perfect crystal, and any on an element, but not those behind its hull of competing phases."]}}